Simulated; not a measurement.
{"formula": "CsLiReCl6", "space_group": "P312", "property": "effective masses", "method": {"name": "r²SCAN+rVV10 without spin–orbit coupling or phonons, as the bare bands' conductivity masses, averaged over each edge's carriers at 300 K", "program": "The DFT code and BoltzTraP2 26.3.1"}, "notes": ["A carrier's mass is the harmonic mean over directions.", "The distance to the next band is the least at one k-point, among the states within 0.1 eV of the edge.", "The masses are averaged over magnetic domains.", "Spin–orbit coupling on its heavy atoms can change the masses markedly.", "The moments are held in their order, which a real crystal may have lost at 300 K. Another order, even of nearly the same energy, can halve or double a heavy mass.", "Values are capped at 50 mₑ. A heavier mass is only rough, and the interpolation's noise can make it far too light.", "The remaining notes are on the crystal's structure and ground state.", "Without a U, the gap in r²SCAN+rVV10 of a compound with moments on an open d shell can be several times too narrow.", "With spin–orbit coupling a gap in r²SCAN+rVV10 is usually too narrow, so it needn't be nearer the real one than the gap without.", "The magnetic orders were compared without spin–orbit coupling, which is strong on Re, and can change which is lowest.", "r²SCAN+rVV10 can choose the wrong magnetic order, or give one to a crystal that really has none."], "caution": "Some of these results are doubtful; see the notes after them.", "values": {"electron_mass_mₑ": 12, "electron_masses_by_direction_mₑ": {"in the ab plane": 9.8, "along c": 28}, "electron_density_of_states_mass_mₑ": 12, "effective_density_of_conduction_states_at_300_K_per_cm3": 9.9e+20, "distance_to_the_next_conduction_band_of_its_spin_eV": 0.0, "hole_mass_mₑ": 8.5, "hole_masses_by_direction_mₑ": {"in the ab plane": 5.8, "along c": "over 50"}, "hole_density_of_states_mass_mₑ": 9.9, "effective_density_of_valence_states_at_300_K_per_cm3": 7.8e+20, "distance_to_the_next_valence_band_of_its_spin_eV": 0.01}, "structure": {"cell": {"a": 6.337, "c": 7.79}, "sites": [["Cs", "1a", 0, 0, 0], ["Li", "1d", "1/3", "2/3", 0.5], ["Re", "1f", "2/3", "1/3", 0.5], ["Cl", "6l", 0.3718, 0.0201, 0.6755]], "relaxed_in": "r²SCAN+rVV10", "starting_structure": "a calculated one from the Alexandria database"}, "ground_state": {"method": "r²SCAN+rVV10", "program": "dft", "energy_above_hull_meV_per_atom": 45, "magnetic_order": "antiferromagnetic"}, "notes_on_the_results": {"notes": ["Holes: 5.81 mₑ in the ab plane and 95 along c, with a harmonic mean of 8.46. Their density-of-states mass, with all bands and valleys, is 9.91 mₑ. At the edge's own wavevector, the next band of its spin lies 0.17 eV lower. Among the states within 0.1 eV of the edge, that vertical distance falls to about 0.01 eV.", "The magnetic cell is twice as large as the crystal's primitive cell. That folds the bands, so the next band can be the same one, brought from another wavevector."], "on_the_method": {"known_error": "We have no test on magnets or on bands as narrow as its electrons' and holes', whose masses depend strongly on the functional, and whose real carriers often hop as small polarons."}}, "run_times": {"this_property": ["r²SCAN+rVV10 single point with band energies, 6 runs (18 atoms, 90 k-points, spin-polarised): from 24 s (bands at 1 k-point) to 3.1 min (bands at 320 k-points) on 16 vCPUs (Intel Xeon), summing to 10 min.", "BoltzTraP2, band interpolation and Boltzmann transport (18 atoms, 12 bands, 297 irreducible k-points): 6 s on 4 vCPUs (AMD EPYC).", "Together these used 2.7 vCPU-hours."]}}